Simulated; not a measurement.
{"formula": "Fe5RhPt4", "space_group": "Pmmm", "property": "electric field gradients and quadrupole couplings", "method": {"name": "r²SCAN", "program": "dft", "known_error": "These runs use the DFT code's usual PAW data, as the ground state did."}, "notes": ["The gradients are for atoms at rest. Vzz is the tensor's principal value of largest size. A site's number counts its element's sites in the structure's order.", "Spin–orbit coupling is left out, which can move the gradients at and beside Pt. In our tests it moved some heavy elements' by next to nothing, and Bi's in Bi₂Se₃ by over half.", "The gradients are those of the magnetic state, whose order, uneven filling of the orbitals or slight distortion can give a site a gradient or an asymmetry that the structure's symmetry forbids. Where it makes a site's atoms differ, the largest is given.", "The remaining notes are on the crystal's structure and ground state.", "r²SCAN puts the magnetic metals Cr, Fe and Co too low in energy beside many of their compounds, so one that has been made can seem unstable, most of all where that element is among its competing phases.", "r²SCAN can give a metal moments that are too large, or that the real one lacks, and can choose the wrong order."], "caution": "Some of these results are doubtful; see the notes after them.", "values": {"sites": {"Fe1": {"Vzz_1e21_V_per_m2": 1.68, "asymmetry": 0.34}, "Fe2": {"Vzz_1e21_V_per_m2": 1.54, "asymmetry": 0.51}, "Fe3": {"Vzz_1e21_V_per_m2": 0.66, "asymmetry": 0.74}, "Rh": {"Vzz_1e21_V_per_m2": 1.8, "asymmetry": 0.84}, "Pt1": {"Vzz_1e21_V_per_m2": 2.1, "asymmetry": 0.01, "Vzz_axis": "along b"}, "Pt2": {"Vzz_1e21_V_per_m2": 4.31, "asymmetry": 0.27, "Vzz_axis": "along b"}}}, "structure": {"cell": {"a": 2.779, "b": 3.562, "c": 13.913}, "sites": [["Fe", "1a", 0, 0, 0], ["Fe", "2q", 0, 0, 0.202], ["Fe", "2q", 0, 0, 0.4043], ["Rh", "1h", 0.5, 0.5, 0.5], ["Pt", "2t", 0.5, 0.5, 0.1005], ["Pt", "2t", 0.5, 0.5, 0.3017]], "relaxed_in": "r²SCAN", "starting_structure": "a calculated one from the Alexandria database"}, "ground_state": {"method": "r²SCAN", "program": "dft", "energy_above_hull_meV_per_atom": 24, "magnetic_order": "antiferromagnetic", "kind_of_order_is_decided_in_this_method": false}, "notes_on_the_results": {"notes": ["By Löwdin's projections in the DFT code, Pt1's d orbitals hold 9.05 electrons, and dxy + dx²−y² − (dxz + dyz)/2 − dz² is −0.06, with z along the axis of Vzz; Pt2's d orbitals hold 9.04 electrons, and dxy + dx²−y² − (dxz + dyz)/2 − dz² is −0.06, with z along the axis of Vzz. These counts move charge from anions to cations, so they compare only between sites with like neighbours, and to about 0.03 electron. A positive imbalance makes Vzz more positive, but uneven p orbitals, which aren't counted, often outweigh it.", "The gradient at Pt1 and Pt2 is what is left of large parts that cancel.", "At Fe1, Fe2, Fe3 and Rh, a coarser mesh of k-points may change the gradient by up to a quarter, or by 0.04 × 10²¹ V/m² where it is small.", "We haven't compared a gradient at Pt1 and Pt2 with measurement, so the known error doesn't cover it.", "Where the asymmetry is near 1, Vzz's sign and axis say little.", "The remaining notes are on the crystal's structure and ground state.", "The magnetic order is undecided, since the lowest states are too close to rank with confidence.", "Against the structure on which the magnetic orders were first compared, the lowest one's relaxation strains the crystal by up to 2.4%."]}, "run_times": {"this_property": ["r²SCAN single point with electric field gradients (20 atoms, 648 k-points, spin-polarised): 3.5 min on 16 vCPUs (Intel Xeon).", "r²SCAN single point with electric field gradients on a coarser k-mesh as a check (20 atoms, 315 k-points, spin-polarised): 1.9 min on 16 vCPUs (Intel Xeon).", "r²SCAN single point (20 atoms, 320 k-points, spin-polarised): 68 s on 16 vCPUs (AMD EPYC).", "Together these used 1.7 vCPU-hours."]}}